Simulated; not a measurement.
{"material": "amorphous Ga₀.₈Hf₀.₂O₁.₃₇N₀.₁₅ on GaN", "family": "amorphous insulators on GaN and silicon carbide", "design": {"channel": "GaN", "host": "Ga", "guest": "Hf", "share": 0.2, "nitrogen": 0.1}, "what": "one periodic stack of amorphous Ga₀.₈Hf₀.₂O₁.₃₇N₀.₁₅ and GaN(0001), with two interfaces", "formula": "Ga160Hf10H18N128O77", "method": "Quenched from the melt with the learned potential PET-MAD, and partly relaxed in r²SCAN with the channel's inner planes held. The barriers use this stack's line-up, HSE06 edges for the channel, and dielectric-dependent PBE0 edges for the vibrating glass. The channel is two mirrored halves, whose backs are capped with hydrogen and face each other across a gap.", "check_against_measurements": {"summary": "Barriers for holes were compared with 18 photoemission values from three groups, mostly of simple oxides on GaN. A change of insulator within one group's values was 0.63 eV off, against 1.03 eV for predicting no change, but among the metal oxides alone it was hardly better than predicting no change. Barriers for electrons failed the same check (1.6 eV off, no better than no change), and oxynitrides, the interface's own dipole and the other properties are unchecked.", "properties": {"barrier for holes": {"bar": "missed, with an error in a change of 0.63 eV, where 0.5 was allowed and predicting no change gives 1.03", "least_change_taken_as_resolved": "0.65 eV"}}, "failed": {"barrier for electrons": "an error in a change of 1.63 eV, against a bar of 0.50 and 1.60 for predicting no change"}}, "known_limit": "Against 12 measured cases on GaN and SiC, ten of this method's conduction edges were within about 0.8 eV, as often high as low. MgO's was about 3 eV too low, and that of an oxide of Al and Ti 1.5 eV too high. So a change in the barrier for electrons between insulators was no better than predicting none.", "caveats": ["By our own rule, a cell is partly crystallised if its cations' strongest Bragg peak is over half a perfect crystal's. Glassy ones have 0.15 to 0.4 of it, and some lie between.", "The hybrid's gaps of these glasses can miss those of real films by about 2 eV either way. Silica's is 9.9 eV against a measured 8.9 (Afanas'ev and Stesmans, 2000), and MgO's barriers on GaN are 2.3 eV for holes and 0.1 for electrons, against a measured 1.2 and 2.8 (Supardan and colleagues, 2019)."], "against_photoemission": "This very pair wasn't compared. In the check's Ga₂O₃ on GaN, the insulator's conduction edge over the channel's valence edge is 0.38 eV below one group's measured value, and the barrier for holes is within 0.1 eV of one group's measured value. Nitrogen moves the valence edge, and this design may miss by another amount.", "quench_ps": 13.8, "partly_crystallised": false, "strongest_bragg_peak_of_the_cations": 0.226, "barriers_ev": {"electrons": 0.529, "holes": 0.823}, "r2scan_gap_at_one_k_point_ev": 2.081, "largest_force_left_ev_angstrom": 0.092, "structure_from_learned_potential": {"lattice_angstrom": [[9.567, 5.524, 0.0], [-9.567, 5.524, 0.0], [0.0, 0.0, 46.154]], "sites_fractional": [["Ga", 0.003, 0.5006, 0.6061], ["Ga", 0.1747, 0.8303, 0.6087], ["Ga", 0.0087, 0.0013, 0.6083], ["Ga", 0.1665, 0.333, 0.6072], ["Ga", 0.3311, 0.6599, 0.6084], ["Ga", 0.3342, 0.1669, 0.6068], ["Ga", 0.4977, 0.5016, 0.6059], ["Ga", 0.6744, 0.8371, 0.6099], ["Ga", 0.5005, 0.0048, 0.6072], ["Ga", 0.6668, 0.3356, 0.6066], ["Ga", 0.8367, 0.6643, 0.6081], ["Ga", 0.8359, 0.1677, 0.6061], ["N", 0.1699, 0.6651, 0.5929], ["N", 0.3332, 0.0004, 0.5933], ["N", 0.1687, 0.1678, 0.5933], ["N", 0.3317, 0.4977, 0.5925], ["N", 0.5027, 0.8335, 0.5969], ["N", 0.5011, 0.3344, 0.5935], ["N", 0.6702, 0.6687, 0.595], ["N", 0.8388, 0.0003, 0.5941], ["N", 0.6694, 0.1697, 0.5935], ["N", 0.834, 0.4994, 0.5935], ["N", 0.0053, 0.8313, 0.5951], ["N", 0.0014, 0.3338, 0.5932], ["Ga", 0.1676, 0.6671, 0.5514], ["Ga", 0.3328, 0.9997, 0.5514], ["Ga", 0.1666, 0.1668, 0.5514], ["Ga", 0.3326, 0.4997, 0.551], ["Ga", 0.5007, 0.833, 0.5527], ["Ga", 0.4999, 0.3331, 0.5513], ["Ga", 0.6676, 0.6673, 0.5521], ["Ga", 0.8341, 0.9996, 0.5519], ["Ga", 0.6671, 0.1673, 0.5513], ["Ga", 0.8336, 0.5002, 0.5513], ["Ga", 0.0012, 0.8334, 0.5523], ["Ga", 0.0006, 0.3337, 0.5512], ["N", 0.0, 0.5, 0.5378], ["N", 0.1667, 0.8333, 0.5378], ["N", 0.0, 0.0, 0.5378], ["N", 0.1667, 0.3333, 0.5378], ["N", 0.3333, 0.6667, 0.5378], ["N", 0.3333, 0.1667, 0.5378], ["N", 0.5, 0.5, 0.5378], ["N", 0.6667, 0.8333, 0.5378], ["N", 0.5, 0.0, 0.5378], ["N", 0.6667, 0.3333, 0.5378], ["N", 0.8333, 0.6667, 0.5378], ["N", 0.8333, 0.1667, 0.5378], ["Ga", 0.0, 0.5, 0.4954], ["Ga", 0.1667, 0.8333, 0.4954], ["Ga", 0.0, 0.0, 0.4954], ["Ga", 0.1667, 0.3333, 0.4954], ["Ga", 0.3333, 0.6667, 0.4954], ["Ga", 0.3333, 0.1667, 0.4954], ["Ga", 0.5, 0.5, 0.4954], ["Ga", 0.6667, 0.8333, 0.4954], ["Ga", 0.5, 0.0, 0.4954], ["Ga", 0.6667, 0.3333, 0.4954], ["Ga", 0.8333, 0.6667, 0.4954], ["Ga", 0.8333, 0.1667, 0.4954], ["N", 0.1667, 0.6667, 0.4815], ["N", 0.3333, 1.0, 0.4815], ["N", 0.1667, 0.1667, 0.4815], ["N", 0.3333, 0.5, 0.4815], ["N", 0.5, 0.8333, 0.4815], ["N", 0.5, 0.3333, 0.4815], ["N", 0.6667, 0.6667, 0.4815], ["N", 0.8333, 1.0, 0.4815], ["N", 0.6667, 0.1667, 0.4815], ["N", 0.8333, 0.5, 0.4815], ["N", 0.0, 0.8333, 0.4815], ["N", 1.0, 0.3333, 0.4815], ["Ga", 0.1667, 0.6667, 0.4391], ["Ga", 0.3333, 1.0, 0.4391], ["Ga", 0.1667, 0.1667, 0.4391], ["Ga", 0.3333, 0.5, 0.4391], ["Ga", 0.5, 0.8333, 0.4391], ["Ga", 0.5, 0.3333, 0.4391], ["Ga", 0.6667, 0.6667, 0.4391], ["Ga", 0.8333, 1.0, 0.4391], ["Ga", 0.6667, 0.1667, 0.4391], ["Ga", 0.8333, 0.5, 0.4391], ["Ga", 0.0, 0.8333, 0.4391], ["Ga", 1.0, 0.3333, 0.4391], ["N", 0.0, 0.5, 0.4252], ["N", 0.1667, 0.8333, 0.4252], ["N", 0.0, 0.0, 0.4252], ["N", 0.1667, 0.3333, 0.4252], ["N", 0.3333, 0.6667, 0.4252], ["N", 0.3333, 0.1667, 0.4252], ["N", 0.5, 0.5, 0.4252], ["N", 0.6667, 0.8333, 0.4252], ["N", 0.5, 0.0, 0.4252], ["N", 0.6667, 0.3333, 0.4252], ["N", 0.8333, 0.6667, 0.4252], ["N", 0.8333, 0.1667, 0.4252], ["Ga", 0.0, 0.5, 0.3828], ["Ga", 0.1667, 0.8333, 0.3828], ["Ga", 0.0, 0.0, 0.3828], ["Ga", 0.1667, 0.3333, 0.3828], ["Ga", 0.3333, 0.6667, 0.3828], ["Ga", 0.3333, 0.1667, 0.3828], ["Ga", 0.5, 0.5, 0.3828], ["Ga", 0.6667, 0.8333, 0.3828], ["Ga", 0.5, 0.0, 0.3828], ["Ga", 0.6667, 0.3333, 0.3828], ["Ga", 0.8333, 0.6667, 0.3828], ["Ga", 0.8333, 0.1667, 0.3828], ["N", 0.1667, 0.6667, 0.369], ["N", 0.3333, 1.0, 0.369], ["N", 0.1667, 0.1667, 0.369], ["N", 0.3333, 0.5, 0.369], ["N", 0.5, 0.8333, 0.369], ["N", 0.5, 0.3333, 0.369], ["N", 0.6667, 0.6667, 0.369], ["N", 0.8333, 1.0, 0.369], ["N", 0.6667, 0.1667, 0.369], ["N", 0.8333, 0.5, 0.369], ["N", 0.0, 0.8333, 0.369], ["N", 1.0, 0.3333, 0.369], ["H", 0.3333, 1.0, 0.3469], ["H", 0.1667, 0.1667, 0.3469], ["H", 0.3333, 0.5, 0.3469], ["H", 0.5, 0.8333, 0.3469], ["H", 0.6667, 0.6667, 0.3469], ["H", 0.6667, 0.1667, 0.3469], ["H", 0.8333, 0.5, 0.3469], ["H", 0.0, 0.8333, 0.3469], ["H", 1.0, 0.3333, 0.3469], ["Ga", 0.9963, 0.4987, 0.9986], ["Ga", 0.1681, 0.8312, 0.0011], ["Ga", 0.002, 0.0002, 0.0017], ["Ga", 0.1649, 0.3353, 0.0015], ["Ga", 0.3292, 0.6632, 0.0009], ["Ga", 0.3321, 0.1681, 0.0006], ["Ga", 0.4998, 0.5035, 0.9996], ["Ga", 0.6696, 0.8382, 0.9994], ["Ga", 0.4975, 0.001, 0.9992], ["Ga", 0.67, 0.3372, 0.9994], ["Ga", 0.8343, 0.6675, 0.0005], ["Ga", 0.8326, 0.1662, 0.0006], ["N", 0.163, 0.6625, 0.0144], ["N", 0.3329, 0.0013, 0.014], ["N", 0.168, 0.17, 0.0144], ["N", 0.334, 0.5002, 0.0145], ["N", 0.4989, 0.8345, 0.0126], ["N", 0.5006, 0.3365, 0.013], ["N", 0.6662, 0.669, 0.0136], ["N", 0.8348, 0.0009, 0.0145], ["N", 0.6639, 0.1659, 0.0133], ["N", 0.833, 0.5007, 0.0142], ["N", 0.0016, 0.8324, 0.0148], ["N", 0.9978, 0.3342, 0.0143], ["Ga", 0.1655, 0.6654, 0.0563], ["Ga", 0.3335, 0.0001, 0.0563], ["Ga", 0.167, 0.1672, 0.0565], ["Ga", 0.3338, 0.4999, 0.0565], ["Ga", 0.5001, 0.8336, 0.0557], ["Ga", 0.5005, 0.3342, 0.0558], ["Ga", 0.6669, 0.6672, 0.0559], ["Ga", 0.8334, 0.0002, 0.0564], ["Ga", 0.6661, 0.1666, 0.0558], ["Ga", 0.8336, 0.5001, 0.0561], ["Ga", 0.0002, 0.8329, 0.0566], ["Ga", 0.9996, 0.334, 0.0563], ["N", 0.0, 0.5, 0.0701], ["N", 0.1667, 0.8333, 0.0701], ["N", 0.0, 0.0, 0.0701], ["N", 0.1667, 0.3333, 0.0701], ["N", 0.3333, 0.6667, 0.0701], ["N", 0.3333, 0.1667, 0.0701], ["N", 0.5, 0.5, 0.0701], ["N", 0.6667, 0.8333, 0.0701], ["N", 0.5, 0.0, 0.0701], ["N", 0.6667, 0.3333, 0.0701], ["N", 0.8333, 0.6667, 0.0701], ["N", 0.8333, 0.1667, 0.0701], ["Ga", 0.0, 0.5, 0.1125], ["Ga", 0.1667, 0.8333, 0.1125], ["Ga", 0.0, 0.0, 0.1125], ["Ga", 0.1667, 0.3333, 0.1125], ["Ga", 0.3333, 0.6667, 0.1125], ["Ga", 0.3333, 0.1667, 0.1125], ["Ga", 0.5, 0.5, 0.1125], ["Ga", 0.6667, 0.8333, 0.1125], ["Ga", 0.5, 0.0, 0.1125], ["Ga", 0.6667, 0.3333, 0.1125], ["Ga", 0.8333, 0.6667, 0.1125], ["Ga", 0.8333, 0.1667, 0.1125], ["N", 0.1667, 0.6667, 0.1264], ["N", 0.3333, 1.0, 0.1264], ["N", 0.1667, 0.1667, 0.1264], ["N", 0.3333, 0.5, 0.1264], ["N", 0.5, 0.8333, 0.1264], ["N", 0.5, 0.3333, 0.1264], ["N", 0.6667, 0.6667, 0.1264], ["N", 0.8333, 1.0, 0.1264], ["N", 0.6667, 0.1667, 0.1264], ["N", 0.8333, 0.5, 0.1264], ["N", 0.0, 0.8333, 0.1264], ["N", 1.0, 0.3333, 0.1264], ["Ga", 0.1667, 0.6667, 0.1688], ["Ga", 0.3333, 1.0, 0.1688], ["Ga", 0.1667, 0.1667, 0.1688], ["Ga", 0.3333, 0.5, 0.1688], ["Ga", 0.5, 0.8333, 0.1688], ["Ga", 0.5, 0.3333, 0.1688], ["Ga", 0.6667, 0.6667, 0.1688], ["Ga", 0.8333, 1.0, 0.1688], ["Ga", 0.6667, 0.1667, 0.1688], ["Ga", 0.8333, 0.5, 0.1688], ["Ga", 0.0, 0.8333, 0.1688], ["Ga", 1.0, 0.3333, 0.1688], ["N", 0.0, 0.5, 0.1827], ["N", 0.1667, 0.8333, 0.1827], ["N", 0.0, 0.0, 0.1827], ["N", 0.1667, 0.3333, 0.1827], ["N", 0.3333, 0.6667, 0.1827], ["N", 0.3333, 0.1667, 0.1827], ["N", 0.5, 0.5, 0.1827], ["N", 0.6667, 0.8333, 0.1827], ["N", 0.5, 0.0, 0.1827], ["N", 0.6667, 0.3333, 0.1827], ["N", 0.8333, 0.6667, 0.1827], ["N", 0.8333, 0.1667, 0.1827], ["Ga", 0.0, 0.5, 0.2251], ["Ga", 0.1667, 0.8333, 0.2251], ["Ga", 0.0, 0.0, 0.2251], ["Ga", 0.1667, 0.3333, 0.2251], ["Ga", 0.3333, 0.6667, 0.2251], ["Ga", 0.3333, 0.1667, 0.2251], ["Ga", 0.5, 0.5, 0.2251], ["Ga", 0.6667, 0.8333, 0.2251], ["Ga", 0.5, 0.0, 0.2251], ["Ga", 0.6667, 0.3333, 0.2251], ["Ga", 0.8333, 0.6667, 0.2251], ["Ga", 0.8333, 0.1667, 0.2251], ["N", 0.1667, 0.6667, 0.239], ["N", 0.3333, 1.0, 0.239], ["N", 0.1667, 0.1667, 0.239], ["N", 0.3333, 0.5, 0.239], ["N", 0.5, 0.8333, 0.239], ["N", 0.5, 0.3333, 0.239], ["N", 0.6667, 0.6667, 0.239], ["N", 0.8333, 1.0, 0.239], ["N", 0.6667, 0.1667, 0.239], ["N", 0.8333, 0.5, 0.239], ["N", 0.0, 0.8333, 0.239], ["N", 1.0, 0.3333, 0.239], ["H", 0.3333, 1.0, 0.2611], ["H", 0.1667, 0.1667, 0.2611], ["H", 0.3333, 0.5, 0.2611], ["H", 0.5, 0.8333, 0.2611], ["H", 0.6667, 0.6667, 0.2611], ["H", 0.6667, 0.1667, 0.2611], ["H", 0.8333, 0.5, 0.2611], ["H", 0.0, 0.8333, 0.2611], ["H", 1.0, 0.3333, 0.2611], ["Hf", 0.5201, 0.3824, 0.8867], ["Ga", 0.4068, 0.6795, 0.7139], ["N", 0.033, 0.2958, 0.86], ["Hf", 0.8556, 0.5035, 0.6753], ["O", 0.5787, 0.241, 0.8016], ["O", 0.7211, 0.8525, 0.6497], ["Ga", 0.2535, 0.6153, 0.8136], ["Ga", 0.4254, 0.8406, 0.7738], ["O", 0.2784, 0.786, 0.8011], ["O", 0.6902, 0.8499, 0.9594], ["O", 0.3942, 0.2761, 0.8482], ["O", 0.1127, 0.0712, 0.8702], ["O", 0.7137, 0.5047, 0.7053], ["Hf", 0.1134, 0.5482, 0.7375], ["Ga", 0.7085, 0.3434, 0.7316], ["O", 0.964, 0.4655, 0.9588], ["Ga", 0.6826, 0.9104, 0.6855], ["Hf", 0.3372, 0.8182, 0.9354], ["O", 0.6643, 0.3338, 0.9593], ["O", 0.3398, 0.1719, 0.9597], ["O", 0.5838, 0.7348, 0.701], ["Ga", 0.7865, 0.0124, 0.9328], ["Ga", 0.6202, 0.8629, 0.8265], ["O", 0.5827, 0.9987, 0.6896], ["O", 0.1752, 0.813, 0.9609], ["O", 0.8953, 0.0423, 0.7543], ["O", 0.9767, 0.6819, 0.9122], ["O", 0.0128, 0.8162, 0.7949], ["O", 0.0312, 0.992, 0.963], ["O", 0.2867, 0.0859, 0.7983], ["O", 0.7161, 0.1724, 0.7466], ["O", 0.9759, 0.1542, 0.9195], ["O", 0.4686, 0.4861, 0.6454], ["N", 0.0246, 0.0073, 0.6501], ["Ga", 0.0198, 0.8148, 0.9441], ["O", 0.3743, 0.9718, 0.7569], ["Ga", 0.8772, 0.8348, 0.6632], ["O", 0.1301, 0.1801, 0.6956], ["O", 0.3273, 0.7683, 0.6928], ["O", 0.6807, 0.5156, 0.9128], ["Ga", 0.4282, 0.374, 0.7327], ["O", 0.5497, 0.4926, 0.7977], ["Ga", 0.8464, 0.2112, 0.7177], ["O", 0.2947, 0.6005, 0.6467], ["Hf", 0.5923, 0.6633, 0.7792], ["O", 0.1392, 0.4602, 0.9136], ["O", 0.8822, 0.4621, 0.7532], ["Hf", 0.3207, 0.4968, 0.9335], ["Ga", 0.9125, 0.3979, 0.7911], ["O", 0.3113, 0.6498, 0.9611], ["O", 0.7424, 0.8274, 0.8038], ["O", 0.1089, 0.503, 0.7867], ["O", 0.5102, 0.0632, 0.6451], ["N", 0.8412, 0.6697, 0.9594], ["Ga", 0.221, 0.1157, 0.8368], ["O", 0.3192, 0.6799, 0.7483], ["O", 0.849, 0.8173, 0.7025], ["Ga", 0.3044, 0.4524, 0.6686], ["Ga", 0.4389, 0.1469, 0.7736], ["Ga", 0.0963, 0.211, 0.8874], ["O", 0.6603, 0.4682, 0.8533], ["O", 0.0426, 0.0808, 0.8154], ["Ga", 0.7746, 0.8423, 0.8713], ["O", 0.5817, 0.7496, 0.8583], ["O", 0.5277, 0.2861, 0.7447], ["Ga", 0.8445, 0.5096, 0.9336], ["Ga", 0.7431, 0.0529, 0.7714], ["O", 0.3412, 0.1869, 0.6469], ["Ga", 0.1785, 0.6519, 0.6668], ["Ga", 0.5046, 0.1827, 0.9452], ["Ga", 0.4969, 0.348, 0.6618], ["O", 0.2594, 0.8317, 0.8991], ["O", 0.001, 0.5202, 0.6455], ["Ga", 0.1986, 0.8919, 0.8055], ["O", 0.7894, 0.9942, 0.8486], ["Ga", 0.6779, 0.1622, 0.6666], ["O", 0.6636, 0.3601, 0.648], ["Ga", 0.6666, 0.1603, 0.8226], ["Ga", 0.2082, 0.9089, 0.7322], ["Ga", 0.9241, 0.8869, 0.8186], ["Ga", 0.8483, 0.5965, 0.8431], ["Ga", 0.9168, 0.6515, 0.7707], ["O", 0.8621, 0.3726, 0.9066], ["N", 0.7756, 0.3047, 0.6949], ["O", 0.1189, 0.9596, 0.9171], ["O", 0.6653, 0.04, 0.9104], ["Hf", 0.042, 0.4656, 0.8777], ["O", 0.5334, 0.2211, 0.9061], ["O", 0.8585, 0.5284, 0.8051], ["O", 0.256, 0.5059, 0.7035], ["N", 0.2788, 0.9993, 0.697], ["Hf", 0.6842, 0.6749, 0.9375], ["O", 0.2247, 0.8206, 0.6465], ["Ga", 0.9909, 0.3193, 0.9417], ["O", 0.1454, 0.3157, 0.6477], ["O", 0.407, 0.6999, 0.913], ["Hf", 0.0978, 0.1824, 0.7377], ["O", 0.6957, 0.2368, 0.8572], ["O", 0.8405, 0.1633, 0.961], ["O", 0.8338, 0.1697, 0.6463], ["O", 0.498, 0.5351, 0.9585], ["O", 0.2535, 0.5873, 0.8536], ["O", 0.2035, 0.933, 0.8441], ["O", 0.0086, 0.607, 0.8576], ["O", 0.5669, 0.978, 0.8089], ["Ga", 0.699, 0.202, 0.8951], ["O", 0.5997, 0.8717, 0.7603], ["Hf", 0.0959, 0.844, 0.8817], ["Ga", 0.6876, 0.6494, 0.7181], ["O", 0.4731, 0.004, 0.9576], ["Ga", 0.991, 0.1554, 0.6652], ["N", 0.8913, 0.7826, 0.8537], ["O", 0.0228, 0.3232, 0.7343], ["O", 0.4088, 0.3695, 0.6932], ["O", 0.8487, 0.6655, 0.6494], ["O", 0.038, 0.5793, 0.6981], ["Ga", 0.9039, 0.8834, 0.7426], ["Ga", 0.5443, 0.3655, 0.8222], ["Ga", 0.198, 0.0764, 0.6743], ["O", 0.4417, 0.5097, 0.8947], ["O", 0.4459, 0.6909, 0.803], ["O", 0.8555, 0.0728, 0.6963], ["O", 0.2761, 0.2897, 0.7553], ["O", 0.0905, 0.7242, 0.7476], ["N", 0.8389, 0.2052, 0.8023], ["N", 0.7853, 0.7024, 0.7557], ["Ga", 0.4133, 0.6467, 0.8757], ["O", 0.0947, 0.9897, 0.7414], ["O", 0.1633, 0.3471, 0.9614], ["Ga", 0.94, 0.1607, 0.8318], ["Ga", 0.1701, 0.1236, 0.9383], ["Ga", 0.3863, 0.9422, 0.6758], ["O", 0.7758, 0.8448, 0.9104], ["O", 0.2583, 0.2793, 0.9136], ["O", 0.5112, 0.5623, 0.7402]]}, "structure_after_r2scan": {"lattice_angstrom": [[9.567, 5.524, 0.0], [-9.567, 5.524, 0.0], [0.0, 0.0, 46.154]], "sites_fractional": [["Ga", 0.0031, 0.5007, 0.6062], ["Ga", 0.1746, 0.8301, 0.6089], ["Ga", 0.0089, 0.0013, 0.6085], ["Ga", 0.1666, 0.3331, 0.6075], ["Ga", 0.3311, 0.6596, 0.6084], ["Ga", 0.3339, 0.1668, 0.6069], ["Ga", 0.4982, 0.5018, 0.6061], ["Ga", 0.6743, 0.8373, 0.6099], ["Ga", 0.5002, 0.0047, 0.6072], ["Ga", 0.6673, 0.3354, 0.6067], ["Ga", 0.8369, 0.6643, 0.6082], ["Ga", 0.8359, 0.1676, 0.6063], ["N", 0.1702, 0.6653, 0.5929], ["N", 0.333, 0.0004, 0.5934], ["N", 0.1689, 0.168, 0.5934], ["N", 0.332, 0.4974, 0.5926], ["N", 0.5027, 0.8335, 0.5968], ["N", 0.5013, 0.3344, 0.5936], ["N", 0.6703, 0.6689, 0.595], ["N", 0.839, 0.0005, 0.5942], ["N", 0.6695, 0.1696, 0.5935], ["N", 0.834, 0.4995, 0.5935], ["N", 0.0054, 0.8313, 0.5951], ["N", 0.0018, 0.3338, 0.5933], ["Ga", 0.1675, 0.667, 0.5514], ["Ga", 0.3326, 0.9997, 0.5515], ["Ga", 0.1667, 0.1669, 0.5515], ["Ga", 0.3325, 0.4995, 0.5511], ["Ga", 0.5004, 0.8329, 0.5528], ["Ga", 0.4999, 0.3332, 0.5514], ["Ga", 0.6676, 0.6676, 0.5521], ["Ga", 0.8343, 0.9997, 0.552], ["Ga", 0.6672, 0.1673, 0.5513], ["Ga", 0.8334, 0.5002, 0.5514], ["Ga", 0.0013, 0.8333, 0.5524], ["Ga", 0.0006, 0.3336, 0.5513], ["N", 0.0, 0.5, 0.5378], ["N", 0.1667, 0.8333, 0.5378], ["N", 0.0, 0.0, 0.5378], ["N", 0.1667, 0.3333, 0.5378], ["N", 0.3333, 0.6667, 0.5378], ["N", 0.3333, 0.1667, 0.5378], ["N", 0.5, 0.5, 0.5378], ["N", 0.6667, 0.8333, 0.5378], ["N", 0.5, 0.0, 0.5378], ["N", 0.6667, 0.3333, 0.5378], ["N", 0.8333, 0.6667, 0.5378], ["N", 0.8333, 0.1667, 0.5378], ["Ga", 0.0, 0.5, 0.4954], ["Ga", 0.1667, 0.8333, 0.4954], ["Ga", 0.0, 0.0, 0.4954], ["Ga", 0.1667, 0.3333, 0.4954], ["Ga", 0.3333, 0.6667, 0.4954], ["Ga", 0.3333, 0.1667, 0.4954], ["Ga", 0.5, 0.5, 0.4954], ["Ga", 0.6667, 0.8333, 0.4954], ["Ga", 0.5, 0.0, 0.4954], ["Ga", 0.6667, 0.3333, 0.4954], ["Ga", 0.8333, 0.6667, 0.4954], ["Ga", 0.8333, 0.1667, 0.4954], ["N", 0.1667, 0.6667, 0.4815], ["N", 0.3333, 1.0, 0.4815], ["N", 0.1667, 0.1667, 0.4815], ["N", 0.3333, 0.5, 0.4815], ["N", 0.5, 0.8333, 0.4815], ["N", 0.5, 0.3333, 0.4815], ["N", 0.6667, 0.6667, 0.4815], ["N", 0.8333, 1.0, 0.4815], ["N", 0.6667, 0.1667, 0.4815], ["N", 0.8333, 0.5, 0.4815], ["N", 0.0, 0.8333, 0.4815], ["N", 1.0, 0.3333, 0.4815], ["Ga", 0.1667, 0.6667, 0.4391], ["Ga", 0.3333, 1.0, 0.4391], ["Ga", 0.1667, 0.1667, 0.4391], ["Ga", 0.3333, 0.5, 0.4391], ["Ga", 0.5, 0.8333, 0.4391], ["Ga", 0.5, 0.3333, 0.4391], ["Ga", 0.6667, 0.6667, 0.4391], ["Ga", 0.8333, 1.0, 0.4391], ["Ga", 0.6667, 0.1667, 0.4391], ["Ga", 0.8333, 0.5, 0.4391], ["Ga", 0.0, 0.8333, 0.4391], ["Ga", 1.0, 0.3333, 0.4391], ["N", 0.0, 0.5, 0.4252], ["N", 0.1667, 0.8333, 0.4252], ["N", 0.0, 0.0, 0.4252], ["N", 0.1667, 0.3333, 0.4252], ["N", 0.3333, 0.6667, 0.4252], ["N", 0.3333, 0.1667, 0.4252], ["N", 0.5, 0.5, 0.4252], ["N", 0.6667, 0.8333, 0.4252], ["N", 0.5, 0.0, 0.4252], ["N", 0.6667, 0.3333, 0.4252], ["N", 0.8333, 0.6667, 0.4252], ["N", 0.8333, 0.1667, 0.4252], ["Ga", 0.0, 0.5, 0.3828], ["Ga", 0.1667, 0.8333, 0.3828], ["Ga", 0.0, 0.0, 0.3828], ["Ga", 0.1667, 0.3333, 0.3828], ["Ga", 0.3333, 0.6667, 0.3828], ["Ga", 0.3333, 0.1667, 0.3828], ["Ga", 0.5, 0.5, 0.3828], ["Ga", 0.6667, 0.8333, 0.3828], ["Ga", 0.5, 0.0, 0.3828], ["Ga", 0.6667, 0.3333, 0.3828], ["Ga", 0.8333, 0.6667, 0.3828], ["Ga", 0.8333, 0.1667, 0.3828], ["N", 0.1667, 0.6667, 0.369], ["N", 0.3333, 1.0, 0.369], ["N", 0.1667, 0.1667, 0.369], ["N", 0.3333, 0.5, 0.369], ["N", 0.5, 0.8333, 0.369], ["N", 0.5, 0.3333, 0.369], ["N", 0.6667, 0.6667, 0.369], ["N", 0.8333, 1.0, 0.369], ["N", 0.6667, 0.1667, 0.369], ["N", 0.8333, 0.5, 0.369], ["N", 0.0, 0.8333, 0.369], ["N", 1.0, 0.3333, 0.369], ["H", 0.3333, 1.0, 0.3469], ["H", 0.1667, 0.1667, 0.3469], ["H", 0.3333, 0.5, 0.3469], ["H", 0.5, 0.8333, 0.3469], ["H", 0.6667, 0.6667, 0.3469], ["H", 0.6667, 0.1667, 0.3469], ["H", 0.8333, 0.5, 0.3469], ["H", 0.0, 0.8333, 0.3469], ["H", 1.0, 0.3333, 0.3469], ["Ga", 0.9944, 0.4984, 0.9987], ["Ga", 0.1662, 0.8311, 0.0011], ["Ga", 0.9995, 0.9994, 0.0022], ["Ga", 0.1631, 0.3346, 0.0012], ["Ga", 0.3275, 0.663, 0.0009], ["Ga", 0.3293, 0.1676, 0.0005], ["Ga", 0.4982, 0.5029, 0.9998], ["Ga", 0.6682, 0.8372, 0.9994], ["Ga", 0.4962, 0.0008, 0.9992], ["Ga", 0.667, 0.3351, 0.9996], ["Ga", 0.8325, 0.6664, 0.0002], ["Ga", 0.8317, 0.166, 0.0003], ["N", 0.1615, 0.6625, 0.0144], ["N", 0.3315, 0.0012, 0.014], ["N", 0.1659, 0.1695, 0.0146], ["N", 0.3322, 0.4997, 0.0144], ["N", 0.4977, 0.8343, 0.0125], ["N", 0.4982, 0.3357, 0.0133], ["N", 0.665, 0.6685, 0.0136], ["N", 0.8326, 0.0005, 0.0146], ["N", 0.6632, 0.1649, 0.0134], ["N", 0.8309, 0.4996, 0.0142], ["N", 0.9998, 0.8315, 0.0148], ["N", 0.9966, 0.3342, 0.0141], ["Ga", 0.1652, 0.6654, 0.0563], ["Ga", 0.3333, 0.0002, 0.0562], ["Ga", 0.167, 0.1674, 0.0566], ["Ga", 0.3335, 0.4999, 0.0564], ["Ga", 0.5001, 0.8339, 0.0556], ["Ga", 0.5001, 0.3341, 0.0558], ["Ga", 0.6666, 0.667, 0.0559], ["Ga", 0.833, 0.0001, 0.0564], ["Ga", 0.6661, 0.1664, 0.0558], ["Ga", 0.8334, 0.5, 0.0561], ["Ga", 0.9999, 0.8325, 0.0566], ["Ga", 0.9994, 0.3339, 0.0561], ["N", 0.0, 0.5, 0.0701], ["N", 0.1667, 0.8333, 0.0701], ["N", 0.0, 0.0, 0.0701], ["N", 0.1667, 0.3333, 0.0701], ["N", 0.3333, 0.6667, 0.0701], ["N", 0.3333, 0.1667, 0.0701], ["N", 0.5, 0.5, 0.0701], ["N", 0.6667, 0.8333, 0.0701], ["N", 0.5, 0.0, 0.0701], ["N", 0.6667, 0.3333, 0.0701], ["N", 0.8333, 0.6667, 0.0701], ["N", 0.8333, 0.1667, 0.0701], ["Ga", 0.0, 0.5, 0.1125], ["Ga", 0.1667, 0.8333, 0.1125], ["Ga", 0.0, 0.0, 0.1125], ["Ga", 0.1667, 0.3333, 0.1125], ["Ga", 0.3333, 0.6667, 0.1125], ["Ga", 0.3333, 0.1667, 0.1125], ["Ga", 0.5, 0.5, 0.1125], ["Ga", 0.6667, 0.8333, 0.1125], ["Ga", 0.5, 0.0, 0.1125], ["Ga", 0.6667, 0.3333, 0.1125], ["Ga", 0.8333, 0.6667, 0.1125], ["Ga", 0.8333, 0.1667, 0.1125], ["N", 0.1667, 0.6667, 0.1264], ["N", 0.3333, 1.0, 0.1264], ["N", 0.1667, 0.1667, 0.1264], ["N", 0.3333, 0.5, 0.1264], ["N", 0.5, 0.8333, 0.1264], ["N", 0.5, 0.3333, 0.1264], ["N", 0.6667, 0.6667, 0.1264], ["N", 0.8333, 1.0, 0.1264], ["N", 0.6667, 0.1667, 0.1264], ["N", 0.8333, 0.5, 0.1264], ["N", 0.0, 0.8333, 0.1264], ["N", 1.0, 0.3333, 0.1264], ["Ga", 0.1667, 0.6667, 0.1688], ["Ga", 0.3333, 1.0, 0.1688], ["Ga", 0.1667, 0.1667, 0.1688], ["Ga", 0.3333, 0.5, 0.1688], ["Ga", 0.5, 0.8333, 0.1688], ["Ga", 0.5, 0.3333, 0.1688], ["Ga", 0.6667, 0.6667, 0.1688], ["Ga", 0.8333, 1.0, 0.1688], ["Ga", 0.6667, 0.1667, 0.1688], ["Ga", 0.8333, 0.5, 0.1688], ["Ga", 0.0, 0.8333, 0.1688], ["Ga", 1.0, 0.3333, 0.1688], ["N", 0.0, 0.5, 0.1827], ["N", 0.1667, 0.8333, 0.1827], ["N", 0.0, 0.0, 0.1827], ["N", 0.1667, 0.3333, 0.1827], ["N", 0.3333, 0.6667, 0.1827], ["N", 0.3333, 0.1667, 0.1827], ["N", 0.5, 0.5, 0.1827], ["N", 0.6667, 0.8333, 0.1827], ["N", 0.5, 0.0, 0.1827], ["N", 0.6667, 0.3333, 0.1827], ["N", 0.8333, 0.6667, 0.1827], ["N", 0.8333, 0.1667, 0.1827], ["Ga", 0.0, 0.5, 0.2251], ["Ga", 0.1667, 0.8333, 0.2251], ["Ga", 0.0, 0.0, 0.2251], ["Ga", 0.1667, 0.3333, 0.2251], ["Ga", 0.3333, 0.6667, 0.2251], ["Ga", 0.3333, 0.1667, 0.2251], ["Ga", 0.5, 0.5, 0.2251], ["Ga", 0.6667, 0.8333, 0.2251], ["Ga", 0.5, 0.0, 0.2251], ["Ga", 0.6667, 0.3333, 0.2251], ["Ga", 0.8333, 0.6667, 0.2251], ["Ga", 0.8333, 0.1667, 0.2251], ["N", 0.1667, 0.6667, 0.239], ["N", 0.3333, 1.0, 0.239], ["N", 0.1667, 0.1667, 0.239], ["N", 0.3333, 0.5, 0.239], ["N", 0.5, 0.8333, 0.239], ["N", 0.5, 0.3333, 0.239], ["N", 0.6667, 0.6667, 0.239], ["N", 0.8333, 1.0, 0.239], ["N", 0.6667, 0.1667, 0.239], ["N", 0.8333, 0.5, 0.239], ["N", 0.0, 0.8333, 0.239], ["N", 1.0, 0.3333, 0.239], ["H", 0.3333, 1.0, 0.2611], ["H", 0.1667, 0.1667, 0.2611], ["H", 0.3333, 0.5, 0.2611], ["H", 0.5, 0.8333, 0.2611], ["H", 0.6667, 0.6667, 0.2611], ["H", 0.6667, 0.1667, 0.2611], ["H", 0.8333, 0.5, 0.2611], ["H", 0.0, 0.8333, 0.2611], ["H", 1.0, 0.3333, 0.2611], ["Hf", 0.5178, 0.381, 0.8871], ["Ga", 0.4092, 0.6789, 0.7141], ["N", 0.0331, 0.2915, 0.8599], ["Hf", 0.8586, 0.5053, 0.6756], ["O", 0.5784, 0.2412, 0.8023], ["O", 0.7188, 0.8516, 0.6498], ["Ga", 0.2546, 0.6134, 0.8136], ["Ga", 0.4266, 0.8408, 0.7744], ["O", 0.2772, 0.7828, 0.8013], ["O", 0.6897, 0.8468, 0.9594], ["O", 0.3934, 0.2789, 0.8484], ["O", 0.1181, 0.0695, 0.8702], ["O", 0.7169, 0.5056, 0.7054], ["Hf", 0.1152, 0.5486, 0.7381], ["Ga", 0.7112, 0.3427, 0.7316], ["O", 0.9623, 0.468, 0.959], ["Ga", 0.6816, 0.9124, 0.6855], ["Hf", 0.3318, 0.8192, 0.9354], ["O", 0.655, 0.3274, 0.9601], ["O", 0.3316, 0.1719, 0.9598], ["O", 0.5884, 0.7395, 0.7019], ["Ga", 0.7887, 0.0104, 0.9329], ["Ga", 0.6215, 0.8632, 0.8265], ["O", 0.5844, 0.0028, 0.6904], ["O", 0.1706, 0.814, 0.961], ["O", 0.8981, 0.0442, 0.7545], ["O", 0.9778, 0.6885, 0.9119], ["O", 0.0149, 0.8157, 0.7949], ["O", 0.0244, 0.9918, 0.9635], ["O", 0.2884, 0.086, 0.7983], ["O", 0.7194, 0.1741, 0.7463], ["O", 0.9828, 0.1513, 0.92], ["O", 0.4697, 0.4842, 0.6456], ["N", 0.0244, 0.0056, 0.6502], ["Ga", 0.016, 0.8197, 0.9442], ["O", 0.375, 0.9717, 0.7576], ["Ga", 0.875, 0.8339, 0.6633], ["O", 0.1309, 0.1784, 0.6957], ["O", 0.3308, 0.7674, 0.6924], ["O", 0.6821, 0.5108, 0.9132], ["Ga", 0.4315, 0.3736, 0.7326], ["O", 0.5526, 0.4947, 0.798], ["Ga", 0.8502, 0.2121, 0.7175], ["O", 0.2947, 0.599, 0.6466], ["Hf", 0.5934, 0.6633, 0.7792], ["O", 0.1374, 0.4611, 0.9139], ["O", 0.8847, 0.463, 0.7533], ["Hf", 0.3193, 0.499, 0.9336], ["Ga", 0.9115, 0.3978, 0.7913], ["O", 0.3084, 0.6504, 0.9613], ["O", 0.7425, 0.8241, 0.8042], ["O", 0.1086, 0.5008, 0.7869], ["O", 0.5109, 0.0597, 0.6453], ["N", 0.838, 0.6693, 0.9591], ["Ga", 0.2232, 0.1158, 0.8361], ["O", 0.3215, 0.6808, 0.7483], ["O", 0.854, 0.8161, 0.7026], ["Ga", 0.3062, 0.4514, 0.6687], ["Ga", 0.4409, 0.1483, 0.7738], ["Ga", 0.0987, 0.2089, 0.8868], ["O", 0.6592, 0.4694, 0.8538], ["O", 0.0432, 0.0793, 0.8158], ["Ga", 0.7747, 0.841, 0.871], ["O", 0.5819, 0.7502, 0.8584], ["O", 0.5314, 0.2868, 0.7449], ["Ga", 0.8498, 0.5172, 0.9327], ["Ga", 0.7469, 0.0563, 0.7712], ["O", 0.3411, 0.1847, 0.647], ["Ga", 0.1799, 0.6517, 0.6668], ["Ga", 0.4957, 0.1809, 0.9454], ["Ga", 0.4977, 0.3453, 0.6618], ["O", 0.2603, 0.8414, 0.8994], ["O", 0.001, 0.5199, 0.6454], ["Ga", 0.2006, 0.8914, 0.8054], ["O", 0.7908, 0.9931, 0.8486], ["Ga", 0.6796, 0.1649, 0.6666], ["O", 0.6643, 0.3569, 0.6481], ["Ga", 0.6653, 0.1592, 0.8232], ["Ga", 0.2103, 0.9095, 0.7326], ["Ga", 0.9252, 0.885, 0.8184], ["Ga", 0.8483, 0.596, 0.8434], ["Ga", 0.9172, 0.6519, 0.7708], ["O", 0.8643, 0.3672, 0.9079], ["N", 0.7789, 0.306, 0.6949], ["O", 0.1148, 0.966, 0.9177], ["O", 0.667, 0.0392, 0.9109], ["Hf", 0.0427, 0.4613, 0.8772], ["O", 0.5292, 0.2186, 0.9062], ["O", 0.8582, 0.5288, 0.8051], ["O", 0.2614, 0.5049, 0.7036], ["N", 0.2826, 0.0014, 0.6976], ["Hf", 0.679, 0.6708, 0.9368], ["O", 0.2231, 0.8199, 0.6468], ["Ga", 0.986, 0.3217, 0.9408], ["O", 0.1466, 0.3147, 0.6479], ["O", 0.3992, 0.6997, 0.9128], ["Hf", 0.1012, 0.1832, 0.7379], ["O", 0.6975, 0.2369, 0.8578], ["O", 0.8422, 0.163, 0.9608], ["O", 0.8349, 0.1701, 0.6464], ["O", 0.4956, 0.536, 0.959], ["O", 0.254, 0.5835, 0.8537], ["O", 0.205, 0.9327, 0.8439], ["O", 0.0016, 0.5944, 0.8575], ["O", 0.5625, 0.9761, 0.8105], ["Ga", 0.6957, 0.2, 0.8957], ["O", 0.6024, 0.875, 0.7613], ["Hf", 0.0982, 0.8562, 0.882], ["Ga", 0.6913, 0.6502, 0.7184], ["O", 0.4675, 0.0026, 0.9578], ["Ga", 0.9924, 0.1536, 0.6655], ["N", 0.8933, 0.7826, 0.8538], ["O", 0.0261, 0.3244, 0.734], ["O", 0.4105, 0.365, 0.6933], ["O", 0.8466, 0.6644, 0.6493], ["O", 0.0406, 0.5777, 0.6982], ["Ga", 0.9063, 0.8849, 0.7426], ["Ga", 0.5451, 0.3673, 0.8226], ["Ga", 0.1984, 0.0744, 0.6746], ["O", 0.4542, 0.5206, 0.8967], ["O", 0.4457, 0.689, 0.8029], ["O", 0.856, 0.0716, 0.6962], ["O", 0.2799, 0.288, 0.7554], ["O", 0.092, 0.7239, 0.7475], ["N", 0.8372, 0.2043, 0.8025], ["N", 0.7874, 0.7042, 0.7557], ["Ga", 0.4146, 0.6484, 0.8759], ["O", 0.0974, 0.9906, 0.7417], ["O", 0.1611, 0.344, 0.9611], ["Ga", 0.9392, 0.159, 0.8314], ["Ga", 0.1588, 0.1302, 0.9386], ["Ga", 0.3886, 0.9426, 0.6765], ["O", 0.7744, 0.8428, 0.9102], ["O", 0.2619, 0.2848, 0.9127], ["O", 0.514, 0.5613, 0.7401]]}, "definitions": "The barrier for holes is the channel's valence edge less the insulator's, and that for electrons is the insulator's conduction edge less the channel's. By our own rule, the glass's valence edge passes over one filled level for every 20 anions, which in oxides usually puts it 0.2 to 0.7 eV under the highest, and with nitrogen can put it further. Its conduction edge passes over up to as many empty levels that are spread over fewer than ten atoms.", "run_times": ["r²SCAN and HSE06 on the channel's crystal (4 atoms): 11 s on 16 vCPUs (Intel Xeon).", "melt, quench and vibrations of the glass with PET-MAD, 6 runs (116 atoms): 2,248 to 2,426 s each on 4 vCPUs (AMD EPYC).", "r²SCAN relaxation of the glass in the DFT code, 6 runs (116 atoms): 146 to 1,427 s each on 16 vCPUs (AMD EPYC, Intel Xeon).", "levels of the glass in the DFT code, once with HSE06 and twice with dielectric-dependent PBE0, 6 runs (116 atoms): 472 to 779 s each on 16 vCPUs (AMD EPYC, Intel Xeon).", "melt and quench of the insulator on the channel with PET-MAD, 10 runs (303 atoms): 1,149 to 3,155 s each on 16 vCPUs (AMD EPYC, Intel Xeon).", "r²SCAN relaxation of the stack in the DFT code, 10 runs (393 atoms): 376 to 1,009 s each on 16 vCPUs (AMD EPYC, Intel Xeon)."]}